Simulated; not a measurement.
{"formula": "Na2Ti2Sb2O", "space_group": "I4/mmm", "property": "relaxed structure and ground state", "method": {"name": "optB86b-vdW", "program": "VASP 6.6.1", "in_general": "The crystal is relaxed with density functional theory in VASP, a plane-wave PAW code, using optB86b-vdW, a nonlocal van der Waals functional, with spin. DFT starts from a learned potential's guess (PET-MAD or PET-OMat) where that lies near the starting structure, and from the starting structure too where the guess goes far. A few collinear magnetic orders are tried wherever a moment survives, and the relaxation keeps the starting symmetry unless such an order lowers it. All this is at 0 K, for perfectly ordered crystals, without zero-point energy, spin–orbit coupling or a Hubbard U. VASP gives the energies, forces and stresses, and our own optimiser moves the atoms and the cell, with the stress corrected for the finite cutoff."}, "values": {"volume_Å3_per_atom": 20.14, "density_g_per_cm3": 4.73, "formation_energy_eV_per_atom": -1.153, "band_gap_eV": 0.0, "magnetic_order": "none"}, "structure": {"cell": {"a": 4.117, "c": 16.633}, "sites": [["Na", "4e", 0, 0, 0.1832], ["Ti", "4c", 0, 0.5, 0], ["Sb", "4e", 0, 0, 0.3784], ["O", "2a", 0, 0, 0]], "relaxed_in": "optB86b-vdW", "starting_structure": "a measured one from the Crystallography Open Database", "before_relaxation": {"space_group": "I4/mmm", "cell": {"a": 4.153, "c": 16.56}, "sites": [["Na", "4e", 0, 0, 0.1812], ["Ti", "4c", 0, 0.5, 0], ["Sb", "4e", 0, 0, 0.3785], ["O", "2a", 0, 0, 0]]}}, "measured": ["Measured at an unlisted temperature: a = 4.153 Å and c = 16.560 Å (Ozawa et al., Journal of Solid State Chemistry 153, 275, 2000; COD 1521710). The relaxed volume is 1.3% smaller. In the measured cell, the relaxed fractional coordinates put every atom within 0.04 Å of its measured place."], "notes_on_the_results": {"notes": ["Relaxed Na₂Ti₂Sb₂O: space group I4/mmm, 7 atoms in the primitive cell, 20.14 Å³ per atom, 4.73 g/cm³", "Neighbours: Na has 1 O at 3.05 Å and 5 Sb (4 at 3.09 and 1 at 3.25 Å). Ti has 2 O at 2.06 Å (180° apart), 4 Sb at 2.89 Å and 4 Ti at 2.91 Å. Sb has 4 Ti at 2.89 Å and 5 Na (4 at 3.09 and 1 at 3.25 Å). O has 4 Ti at 2.06 Å and 2 Na at 3.05 Å [OTi₄ square]. The shortest Na–Na distance is 3.66 Å and Na–Ti 3.68 Å.", "Formation energy: −1.153 eV per atom, from bcc Na (space group Im-3m), ω-Ti (space group P6/mmm; optB86b-vdW puts this form 11 meV per atom lower than hcp Ti), rhombohedral Sb (space group R-3m) and O₂ molecules.", "Magnetism: no moments. The relaxation ended with a net 0.15 μB in its cell of 7 atoms, which counts as only a trace, so the final run had no spin.", "Band gap (optB86b-vdW): none, so it is a metal. The density of states at the Fermi level, averaged over about 0.1 eV, is 0.62 per eV per atom."]}, "run_times": {"this_calculation": ["VASP, optB86b-vdW single point, 2 runs (7 atoms): 48 s (36 k-points, spin-polarised, light settings) and 1.9 min (400 k-points) on 16 vCPUs.", "The learned potential PET-OMat, finite-difference Hessian to precondition DFT's relaxation (7 atoms): 11 s on 4 vCPUs (AMD EPYC).", "VASP, optB86b-vdW relaxation (7 atoms, 147 k-points, spin-polarised, 4 steps): 3.6 min on 16 vCPUs (AMD EPYC).", "VASP, optB86b-vdW single point with band energies (7 atoms, 400 k-points, bands at 87 k-points): 2.6 min on 16 vCPUs (Intel Xeon).", "Together these used 2.4 vCPU-hours."]}}